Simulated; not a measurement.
{"formula": "Ce3Ni2Sn7", "space_group": "Cmmm", "property": "Mössbauer parameters", "of": {"nucleus": "119Sn"}, "method": {"name": "r²SCAN", "program": "dft", "known_error": "In our tests its isomer shifts missed 27 measured ones by 0.12 mm/s on average, and its splittings were typically a quarter off, and too large for tin(II)."}, "notes": ["The parameters are for atoms at rest. Velocities are for the γ ray of 23.87 keV. The splitting has the sign of eQVzz, for the excited level's tabulated quadrupole moment Q of −132 mb (Stone, IAEA, INDC(NDS)-0833, 2021). A site's number counts its element's sites in the structure's order.", "The hyperfine field rests on the calculated magnetic order, leaves out its orbital and dipolar parts, and isn't given as a value. At Sb in Pd₂MnSb it was 15% too large (Phys. Rev. C 13, OSTI 7362589).", "The isomer shift is against CaSnO₃ or SnO₂, from the density at the nucleus by a straight line that is fitted to the measured shifts of 27 sites. How well it ranks similar crystals hasn't been tested.", "Spin–orbit coupling is left out, which can move the gradients at and beside Ce and Sn. In our tests it moved some heavy elements' by next to nothing, and Bi's in Bi₂Se₃ by over half.", "The gradients are those of the magnetic state, whose order, uneven filling of the orbitals or slight distortion can give a site a gradient or an asymmetry that the structure's symmetry forbids.", "A range runs over a site's atoms, which the magnetic state makes differ.", "The remaining notes are on the crystal's structure and ground state.", "r²SCAN leaves the 4f electron of trivalent Ce at the Fermi level, which can make an insulator a metal. A partly filled 4f shell has several states in r²SCAN, and a calculation can end in one that is up to 0.1 eV per atom above the lowest.", "r²SCAN can give a metal moments that are too large, or that the real one lacks, and can choose the wrong order."], "caution": "The crystal's structure or ground state is in some doubt; see the notes after the results.", "values": {"sites": {"Sn1": {"isomer_shift_mm_per_s": 2.41, "quadrupole_splitting_mm_per_s": -1.73, "Vzz_1e21_V_per_m2": 20.8, "asymmetry": 0.19, "Vzz_axis": "along b", "contact_hyperfine_field_T": null}, "Sn2": {"isomer_shift_mm_per_s": 1.85, "quadrupole_splitting_mm_per_s": -1.03, "Vzz_1e21_V_per_m2": 11.9, "asymmetry": 0.55, "Vzz_axis": "along a", "contact_hyperfine_field_T": null}, "Sn3": {"isomer_shift_mm_per_s": 2.02, "quadrupole_splitting_mm_per_s": -1.64, "Vzz_1e21_V_per_m2": 19.7, "asymmetry": {"from": 0.0, "to": 0.04}, "Vzz_axis": "along c", "contact_hyperfine_field_T": null}, "Sn4": {"isomer_shift_mm_per_s": 2.03, "quadrupole_splitting_mm_per_s": -1.66, "Vzz_1e21_V_per_m2": 20.1, "asymmetry": {"from": 0.08, "to": 0.1}, "Vzz_axis": "along a", "contact_hyperfine_field_T": null}}, "mean_isomer_shift_mm_per_s": 2.03}, "structure": {"cell": {"a": 4.601, "b": 27.496, "c": 4.581}, "sites": [["Ce", "2a", 0, 0, 0], ["Ce", "4j", 0, 0.3153, 0.5], ["Ni", "4i", 0, 0.1279, 0], ["Sn", "2c", 0.5, 0, 0.5], ["Sn", "4i", 0, 0.2184, 0], ["Sn", "4i", 0, 0.4105, 0], ["Sn", "4j", 0, 0.089, 0.5]], "relaxed_in": "r²SCAN", "starting_structure": "a measured one from the Crystallography Open Database"}, "ground_state": {"method": "r²SCAN", "program": "dft", "energy_above_hull_meV_per_atom": 0, "magnetic_order": "ferrimagnetic", "kind_of_order_is_decided_in_this_method": false}, "notes_on_the_results": {"notes": ["At Sn1 the calculation gives a contact hyperfine field of −12.0 T, counted as positive along the crystal's net spin moment.", "At Sn2 the calculation gives a contact hyperfine field of −5.6 to +3.1 T, counted as positive along the crystal's net spin moment.", "At Sn3 the calculation gives a contact hyperfine field of −5.4 T, counted as positive along the crystal's net spin moment.", "At Sn4 the calculation gives a contact hyperfine field of −10.6 to −8.5 T, counted as positive along the crystal's net spin moment.", "By Löwdin's projections, Sn1's valence shell holds 1.47 s and 2.48 p electrons, of which the p orbital along the axis of Vzz holds 0.69 electrons, and the two across it 0.89 each on average; Sn3's valence shell holds 1.44 s and 2.74 p electrons, of which the p orbital along the axis of Vzz holds 0.78 electrons, and the two across it 0.98 each on average; Sn4's valence shell holds 1.44 s and 2.73 p electrons, of which the p orbital along the axis of Vzz holds 0.78 electrons, and the two across it 0.98 each on average. These counts move charge from anions to cations, so they compare only between sites with like neighbours, and to about 0.03 electron. In our tests such counts followed large changes of a gradient, but not always those of about 10%. In a few test crystals an s electron was worth about +3.6 mm/s of shift, and a p electron −0.4.", "The remaining notes are on the crystal's structure and ground state.", "The magnetic order is undecided, since the lowest states are too close to rank with confidence.", "A further run with spin–orbit coupling ended with markedly other moments than the ground state's, which may or may not be the coupling's doing."]}, "run_times": {"this_property": ["r²SCAN single point with electric field gradients, 2 runs (12 atoms, spin-polarised): 5.2 min (324 k-points) and 6.2 min (630 k-points) on 16 vCPUs (AMD EPYC).", "r²SCAN single point (12 atoms, 324 k-points, spin-polarised): 3.7 min on 16 vCPUs (AMD EPYC).", "Together these used 4.0 vCPU-hours."]}}